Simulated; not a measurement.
{"formula": "Zn4Ga3", "space_group": "Immm", "property": "electric field gradients and quadrupole couplings", "method": {"name": "r²SCAN", "program": "dft", "known_error": "In our tests on 74 crystals, 83 quadrupole couplings of various elements lay typically 10% from the measured ones, and within 25% four times in five, though small ones can be far off."}, "notes": ["The gradients are for atoms at rest. Vzz is the tensor's principal value of largest size. A coupling is the size of eQVzz/h, for the isotope's tabulated quadrupole moment Q (Stone, IAEA, INDC(NDS)-0833, 2021). A site's number counts its element's sites in the structure's order."], "caution": "Some of these results are doubtful; see the notes after them.", "structure": {"cell": {"a": 2.783, "b": 3.95, "c": 19.884}, "sites": [["Zn", "4i", 0, 0, 0.2839], ["Zn", "4i", 0, 0, 0.4273], ["Ga", "2a", 0, 0, 0], ["Ga", "4i", 0, 0, 0.145]], "relaxed_in": "r²SCAN", "starting_structure": "a calculated one from the Alexandria database"}, "values": {"sites": {"Zn1": {"Vzz_1e21_V_per_m2": 0.33, "asymmetry": 0.46, "isotope": "67Zn", "quadrupole_coupling_size_MHz": 0.982, "highest_NQR_line_MHz": 0.284}, "Zn2": {"Vzz_1e21_V_per_m2": 0.54, "asymmetry": 0.5, "isotope": "67Zn", "quadrupole_coupling_size_MHz": 1.59, "highest_NQR_line_MHz": 0.457}, "Ga1": {"Vzz_1e21_V_per_m2": 1.11, "asymmetry": 0.4, "Vzz_axis": "along c (towards a neighbouring Ga)", "isotope": "69Ga", "quadrupole_coupling_size_MHz": 4.58, "highest_NQR_line_MHz": 2.35}, "Ga2": {"Vzz_1e21_V_per_m2": -0.37, "asymmetry": 0.85, "Vzz_axis": "along b", "isotope": "69Ga", "quadrupole_coupling_size_MHz": 1.53, "highest_NQR_line_MHz": 0.849}}}, "ground_state": {"method": "r²SCAN", "program": "dft", "energy_above_hull_meV_per_atom": 90, "magnetic_order": "none"}, "notes_on_the_results": {"notes": ["At Ga1, a coarser mesh of k-points changes the gradient by 6%.", "At Ga2, a coarser mesh of k-points changes the gradient by 20%.", "By Löwdin's projections, Ga1's p orbital along the axis of Vzz holds 0.79 electrons, and the two across it 0.91 each on average; Ga2's p orbital along the axis of Vzz holds 1.04 electrons, and the two across it 0.88 each on average. These counts move charge from anions to cations, so they compare only between sites with like neighbours, and to about 0.03 electron. In our tests an imbalance of under 0.2 electron followed the gradient poorly.", "At Zn1 and Zn2, a coarser mesh of k-points may change the gradient by up to a quarter, or by 0.04 × 10²¹ V/m² where it is small.", "Where the asymmetry is near 1, Vzz's sign and axis say little."]}, "run_times": {"this_property": ["r²SCAN single point with electric field gradients, 2 runs (7 atoms): 18 s (2,160 k-points) and 27 s (4,320 k-points) on 16 vCPUs (AMD EPYC).", "r²SCAN single point (7 atoms, 800 k-points): 29 s on 4 vCPUs (AMD EPYC).", "Together these used 14 vCPU-minutes."]}}